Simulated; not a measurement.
{"formula": "ErNi2P2", "space_group": "I4/mmm", "property": "relaxed structure and formation energy", "method": {"name": "r²SCAN", "program": "our DFT code", "known_error": "On compounds of trivalent lanthanides with 4f in the core in our tests, it missed measured volumes by 1.5% and five formation enthalpies by 0.1 eV per atom on average. Its competing phases and elements may have used one too. Put on one zero, their energies agreed within 0.13 meV per atom in nine of ten, but about one magnetic run in fifty ended in another state."}, "notes": ["A learned potential took the relaxation's first steps, and DFT finished it. No distortion of lower symmetry was looked for, except any that an order of spins or orbitals brings, so the crystal may be unstable against one.", "The hull is built from a list of measured and predicted phases of these elements, in the same method. Most of those were relaxed by a learned potential and then loosely by DFT, which in a few left the potential's cell as it was.", "The states at the Fermi level are averaged over about 0.1 eV.", "Our list of phases has no other structure of this formula, so none was compared.", "Er is calculated as trivalent, with its 4f electrons held in the core, so their moment and levels are left out. Its PAW file is pslibrary's, regenerated with an added f projector that was set by agreement with VASP."], "structure": {"cell": {"a": 3.838, "c": 9.266}, "sites": [["Er", "2a", 0, 0, 0], ["Ni", "4d", 0, 0.5, 0.25], ["P", "4e", 0, 0, 0.3769]], "relaxed_in": "r²SCAN", "before_relaxation": {"source": "a calculated one from the Materials Project", "space_group": "I4/mmm", "cell": {"a": 3.834, "c": 9.266}, "sites": [["Er", "2a", 0, 0, 0], ["Ni", "4d", 0, 0.5, 0.25], ["P", "4e", 0, 0, 0.3775]]}}, "values": {"formation_energy_eV_per_atom": -1.092, "energy_above_hull_meV_per_atom": 0, "band_gap_eV": 0.0, "states_at_fermi_level_per_eV_per_atom": 0.29, "unenhanced_sommerfeld_coefficient_mJ_per_K2_per_mol_of_atoms": 0.67, "density_g_per_cm3": 8.43, "volume_Å3_per_atom": 13.65, "magnetic_order_without_4f_moments": "none", "dimensions_of_bonding": 3, "is_polar": false, "nearest_neighbours_Å": {"Ni–P": 2.25, "Er–P": 2.94}, "neighbours": {"Er": "8 P at 2.94 Å and 8 Ni at 3.01 Å [2 more P at 3.49 Å]", "Ni": "4 P at 2.25 Å, 4 Ni at 2.71 Å and 4 Er at 3.01 Å [NiP₄ tetrahedron, angles 106 to 117°]", "P": "4 Ni at 2.25 Å, 1 P at 2.28 Å and 4 Er at 2.94 Å"}, "shortest_distances_of_other_pairs_Å": {"Er–Er": 3.84}, "lowest_mixture_of_other_formulas": [{"formula": "Er2Ni3P4", "space_group": "P-4m2", "share_of_atoms": 0.568, "formation_energy_eV_per_atom": -1.132, "structure_is_by_analogy": true}, {"formula": "Er6Ni20P13", "space_group": "P-6", "share_of_atoms": 0.41, "formation_energy_eV_per_atom": -0.981, "structure_is_from": "the Materials Project"}, {"formula": "ErP", "space_group": "Fm-3m", "share_of_atoms": 0.021, "formation_energy_eV_per_atom": -1.86, "structure_is_from": "the Materials Project"}], "energy_above_that_mixture_meV_per_atom": -7}, "measured": ["The measured magnetic order of its Er atoms is antiferromagnetic, with k = (1/2, 0, 1/2), by neutron diffraction, on a powder, at low temperature (Reehuis et al., Journal of Alloys and Compounds, 1999). The calculation holds the 4f electrons of Er in the core, and so leaves out their moments.", "The measured Néel temperature of its Er atoms is 1.9 ± 0.3 K, by neutron diffraction, on a powder (Reehuis et al., Journal of Alloys and Compounds, 1999). The calculation holds the 4f electrons of Er in the core, and so leaves out their moments.", "The measured direction of the moments of its Er atoms is in the basal plane, along a, perpendicular to the a axis that the order doubles, by neutron diffraction, on a powder (Reehuis et al., Journal of Alloys and Compounds, 1999). The calculation holds the 4f electrons of Er in the core, and so leaves out their moments.", "A real order can be non-collinear, or repeat over a longer distance than any of the few arrangements that are calculated."], "notes_on_the_results": {"notes": ["The formation energy is relative to hcp Er (with weak ferromagnetic 5d moments in r²SCAN; another order or stacking of that metal may lie slightly lower), ferromagnetic fcc Ni and black P (measured enthalpies start from red P or else from white P, which lies higher).", "The relaxed crystal is itself among the listed phases, one from the Materials Project, and the Materials Project or the COD lists a sample in its space group.", "Formation energies here have false steps from one lanthanide to the next. The energy above the hull mostly cancels these steps. These calculations overstate the lanthanides' contraction. In our r²SCAN tests against measured cells, insulators' volumes were typically 2% too large with Pr or Nd and 1 to 2% too small with Dy to Tm, against 0.5% too large with Y, La or Lu.", "No lower state came from starting with parallel spins."]}, "run_times": {"relaxation_and_ground_state": ["Our DFT code, r²SCAN single point, 5 runs (5 atoms): from 6 s (512 k-points, light settings) to 9 s (1,600 k-points) on 4 vCPUs (AMD EPYC), summing to 36 s.", "Our DFT code, r²SCAN relaxation (5 atoms, 576 k-points, 5 steps): 9 s on 4 vCPUs (AMD EPYC).", "Our DFT code, r²SCAN relaxation (5 atoms, 1,600 k-points, 4 steps): 10 s on 16 vCPUs (AMD EPYC).", "Our DFT code, r²SCAN single point with band energies (5 atoms, 600 k-points, bands at 284 k-points): 11 s on 4 vCPUs (AMD EPYC).", "Together these used 6.4 vCPU-minutes."]}}